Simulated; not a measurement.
{"film": "amorphous silicon oxycarbide with 9% C and no H", "guest": "In", "method": "Plane-wave PAW DFT in our DFT code, at Γ, in fixed periodic cells with one added atom of the guest. Many starts were proposed by a learned potential, and r²SCAN found every structure here, with a cutoff of 330 eV, coarse grids and a held total spin. Energies are single points at those structures, with a free spin and the program's search for lower electronic states, in r²SCAN, r²SCAN+rVV10 and PBEsol at 570 eV, and in HSE06 and DD-PBE0 at 510 eV. (The cutoffs are smooth, and the program's warnings quote their upper ends, 10% higher.) Another method may prefer another site, spin or path than r²SCAN's. DD-PBE0 is PBE0 with 1/ε∞ of exact exchange, here 0.39. A full shell with a wide gap was tested for a magnetic state only in r²SCAN. There is no spin–orbit coupling, and no thermal or zero-point term. A cell's highest filled and lowest empty Kohn–Sham levels are given where they lie at the guest, shifted for its images, which can put them outside the gap.", "cells": "The film is modelled by 5 periodic cells, with no surface, which were chosen from 12 for a low energy and a wide gap. Each was built from chosen groups, with no dangling bond, by Wooten, Winer and Weaire's bond switching on our own rough springs, at a chosen 2.3 g/cm³, so its chemistry is assumed, and a deposited film has more defects. The learned potential PET-MAD-S 1.6 then relaxed each, with or without a brief anneal, and kept whichever of 50 or more local disturbances lowered it, and r²SCAN+rVV10 relaxed it to zero stress. This record uses 3 of them.", "check_against_measurements": "We found no measured energy of solution or charge level to check these against. Ten ions' bonds in silica, two silicate glasses and As₂Se₃ were a mean of 3.7% from those in X-ray absorption, and mostly too long, which missed our mark of 3%. The measured ions have compensating charges nearby, which these lack, and six are in a glass of another composition.", "known_errors": "Cells scatter by a median 0.14 eV, and in 10 trials another seed's first search moved the stablest energy by a mean of 0.15 eV (each about 6% of a typical one), and at worst by 0.65 eV. In cells four times as large, 9 energies at charge +1 moved by a mean of 0.02 eV (about 1%), 16 at +2 by 0.10 eV (2%), and 10 at higher charges by 0.25 eV (5%), and at worst by 0.53 eV. About a tenth of charged sites have a potential that is centred away from the guest, and can be further off. VASP's r²SCAN, at the same structures, differed from 21 energies of solution by a mean of 0.04 eV (1.5%). A search twice as hard found a site over 0.1 eV lower for 16 of 81 charges, and ended that much higher for 3. Real films have rarer and deeper sites, and other defects, than a few small cells do, and their density may differ.", "film_alone": {"atoms_in_a_cell": {"Si": 42, "C": 10, "O": 64}, "density_g_per_cm3": 2.38, "r²SCAN_permittivity_at_Γ_as_a_median_of_three_cells": {"static": 4.67, "optical": 2.57}, "gap_at_Γ_eV": {"r²SCAN": 5.34, "r²SCAN+rVV10": 5.29, "PBEsol": 4.69, "HSE06": 6.15, "DD-PBE0": 8.11}}, "definitions": "An energy of solution is that of moving one atom from its own crystal (tetragonal In, relaxed in each semilocal method on a dense mesh), or from the vacuum, to the lowest site found in a cell. Any electrons go to or from the middle of that method's gap. A real contact sets another Fermi level, and each eV higher adds the charge × 1 eV, so a negative energy needn't mean that the metal dissolves. A charge is the whole cell's, and needn't be the guest's oxidation state. Its images are corrected by Kumagai and Oba's scheme. Charges from 0 to +3 were tried. A learned potential relaxed over 100 starts in a cell, in its voids and its bonds, and at each charge r²SCAN relaxed the lowest few and some others. The guest replaces no atom, so a slow reaction with the film could end lower. A charge has values only if r²SCAN leaves no loose electron, hole or spin in the film in at least half of the cells, though the film's own bonds may take up or give a pair of electrons. A level under 0 or over the gap lies in a band. Two of the film's atoms count as bonded up to 0.33 Å over their covalent radii's sum, unless both are Si, Ge, B or P and they share two or more N, O or C neighbours. A bond is listed as broken or made only if their distance also changes by over 0.5 Å, and a metal's contacts with metals, Si or Ge aren't listed.", "stablest_charge_at_mid-gap": {"r²SCAN": "+1", "r²SCAN+rVV10": "+1", "PBEsol": "+1", "HSE06": "+1", "DD-PBE0": "+1"}, "its_mean_energy_of_solution_eV": {"from_its_crystal": {"r²SCAN": 0.45, "r²SCAN+rVV10": 0.34, "PBEsol": 0.54}, "from_the_free_atom": {"r²SCAN": -1.95, "r²SCAN+rVV10": -2.3, "PBEsol": -2.18, "HSE06": -1.95, "DD-PBE0": -2.01}}, "references'_moments_μB": {"the_free_atom": 1.0}, "mean_charge_levels_over_the_valence_edge_eV": {"r²SCAN": {"+3/+1": -0.22, "+1/0": 3.78}, "r²SCAN+rVV10": {"+3/+1": -0.19, "+1/0": 3.78}, "PBEsol": {"+3/+1": -0.34, "+1/0": 3.65}, "HSE06": {"+3/+1": 0.27, "+1/0": 4.47}, "DD-PBE0": {"+3/+1": 1.35, "+1/0": 5.52}}, "methods_agree_on": {"the_stablest_charge": true, "the_sign_from_its_crystal": true, "the_sign_from_the_free_atom": true}, "by_charge": {"0": {"mean_from_its_crystal_eV": {"r²SCAN": 1.55, "r²SCAN+rVV10": 1.48, "PBEsol": 1.85}, "mean_from_the_free_atom_eV": {"r²SCAN": -0.84, "r²SCAN+rVV10": -1.16, "PBEsol": -0.88, "HSE06": -0.55, "DD-PBE0": -0.54}, "r²SCAN_lowest_sites": {"cell 1": {"from_its_crystal_eV": 1.38, "film's_bonds_changed": {"broken": {"Si–O": 1}}, "neighbours_Å": "O 2.08, O 2.66, Si 2.69", "guest's_Bader_charge_e": 0.83, "cell's_moment_μB": 1.0, "guest's_Hirshfeld_moment_μB": 0.5, "highest_filled_level": {"over_the_film's_valence_edge_eV": 1.96, "share_on_the_guest": 0.44}, "lowest_empty_level": {"over_the_film's_valence_edge_eV": 3.39, "share_on_the_guest": 0.46}, "atoms_within_3.6_Å_of_the_guest_xyz": "O 1.36 1.31 0.89; O -1.09 1.91 -1.49; Si -1.48 0.27 2.23; Si 2.12 0.98 2.25; O -1.05 -0.98 3.21; Si -1.93 1.17 -2.69; O -3.03 0.00 1.87"}, "cell 2": {"from_its_crystal_eV": 1.9, "film's_bonds_changed": "none", "neighbours_Å": "none (the nearest is O at 2.73)", "guest's_Bader_charge_e": 0.51, "cell's_moment_μB": 1.0, "guest's_Hirshfeld_moment_μB": 0.42, "atoms_within_3.6_Å_of_the_guest_xyz": "O 1.60 -0.62 2.12; O -1.93 -1.74 0.86; O -1.94 1.92 -1.26; Si -2.70 -0.37 1.55; O 0.15 1.37 3.10; O -3.46 0.50 0.38; Si 0.88 -0.02 3.47"}, "cell 3": {"from_its_crystal_eV": 1.39, "film's_bonds_changed": {"broken": {"Si–O": 1}}, "neighbours_Å": "O 2.11", "guest's_Bader_charge_e": 0.81, "cell's_moment_μB": 1.0, "atoms_within_3.6_Å_of_the_guest_xyz": "O 1.15 1.43 -1.03; O -1.16 2.18 -1.86; Si 0.47 2.58 -1.89; O -2.40 -0.91 -2.29; O 0.34 -2.12 2.87"}}}, "+1": {"mean_from_its_crystal_eV": {"r²SCAN": 0.45, "r²SCAN+rVV10": 0.34, "PBEsol": 0.54}, "mean_from_the_free_atom_eV": {"r²SCAN": -1.95, "r²SCAN+rVV10": -2.3, "PBEsol": -2.18, "HSE06": -1.95, "DD-PBE0": -2.01}, "r²SCAN_lowest_sites": {"cell 1": {"from_its_crystal_eV": 0.53, "charge_correction_in_that_eV": 0.4, "film's_bonds_changed": "none", "neighbours_Å": "none (the nearest is O at 2.78)", "guest's_Bader_charge_e": 0.92, "cell's_moment_μB": 0, "lowest_empty_level": {"over_the_film's_valence_edge_eV": 4.37, "share_on_the_guest": 0.61}, "atoms_within_3.6_Å_of_the_guest_xyz": "O -1.50 -0.05 -2.34; O 2.60 0.63 -1.13; O -1.03 -2.33 -1.40; O -2.74 1.09 -0.55; O 1.69 -1.42 -2.23; O -0.63 -3.01 0.98; Si -1.51 -1.61 -2.75"}, "cell 2": {"from_its_crystal_eV": 0.53, "charge_correction_in_that_eV": 0.36, "film's_bonds_changed": "none", "neighbours_Å": "O 2.54", "guest's_Bader_charge_e": 0.9, "cell's_moment_μB": 0, "lowest_empty_level": {"over_the_film's_valence_edge_eV": 4.04, "share_on_the_guest": 0.64}, "atoms_within_3.6_Å_of_the_guest_xyz": "O 0.65 0.80 2.32; O -1.19 -2.06 1.29; O 2.75 -0.05 1.25; O -2.74 -0.04 1.33; Si 2.24 0.42 2.72"}, "cell 3": {"from_its_crystal_eV": 0.27, "charge_correction_in_that_eV": 0.34, "film's_bonds_changed": "none", "neighbours_Å": "none (the nearest is O at 2.89)", "guest's_Bader_charge_e": 0.93, "cell's_moment_μB": 0, "atoms_within_3.6_Å_of_the_guest_xyz": "O 2.09 -0.39 -1.96; O -2.43 -0.12 -1.57; O -0.48 1.73 -2.43; O -1.13 -0.21 2.80; O -0.27 -1.13 -2.81; O 1.68 2.14 -1.41; O 1.77 2.31 1.18; O 0.91 -1.82 2.62; O -2.29 2.47 0.79; O 1.29 0.59 3.16; Si 0.30 -0.61 3.51; O -0.68 -3.29 1.23; Si -1.81 -0.59 -3.05"}}}, "+3": {"mean_from_its_crystal_eV": {"r²SCAN": 6.23, "r²SCAN+rVV10": 6.01, "PBEsol": 5.92}, "mean_from_the_free_atom_eV": {"r²SCAN": 3.83, "r²SCAN+rVV10": 3.37, "PBEsol": 3.19, "HSE06": 3.65, "DD-PBE0": 3.41}, "r²SCAN_lowest_sites": {"cell 1": {"from_its_crystal_eV": 6.75, "charge_correction_in_that_eV": 3.04, "film's_bonds_changed": "none", "neighbours_Å": "O 2.22, O 2.25, O 2.26, O 2.31, O 2.35, O 2.39", "guest's_Bader_charge_e": 2.07, "cell's_moment_μB": 0, "lowest_empty_level": {"over_the_film's_valence_edge_eV": -0.25, "share_on_the_guest": 0.48}, "atoms_within_3.6_Å_of_the_guest_xyz": "O 0.73 2.03 -0.56; O 0.88 -2.04 0.34; O -2.03 -0.88 0.46; O -1.35 0.38 -1.84; O 1.78 -0.17 1.53; O 1.87 0.02 -1.49; Si 1.51 1.56 -1.98; O -1.15 -2.65 -1.14; Si 2.37 -1.72 1.12; O -2.82 1.46 0.00; Si 0.36 -3.09 -0.89; Si -2.18 -2.51 0.09; Si -2.62 1.59 -1.60; Si -3.41 0.10 0.69; Si -0.80 0.26 -3.48"}, "cell 2": {"from_its_crystal_eV": 7.02, "charge_correction_in_that_eV": 2.61, "film's_bonds_changed": {"made": {"Si–O": 1}}, "neighbours_Å": "O 2.15, O 2.20, O 2.20, O 2.31, O 2.39, O 2.47, O 2.61", "guest's_Bader_charge_e": 2.04, "cell's_moment_μB": 0, "lowest_empty_level": {"over_the_film's_valence_edge_eV": 0.22, "share_on_the_guest": 0.45}, "atoms_within_3.6_Å_of_the_guest_xyz": "O 1.92 -0.36 0.90; O -1.70 -1.40 0.03; O -1.37 1.33 -1.10; O 0.17 -0.15 2.30; O 1.20 -1.59 -1.32; O 0.60 0.60 -2.32; O -2.23 0.74 1.15; Si 0.46 -1.01 -2.69; Si 1.47 -1.18 2.35; Si -0.36 1.95 -2.28; O -1.11 -1.43 -2.50; Si -2.25 2.12 0.23; Si -2.80 -0.83 1.26; O 2.63 1.81 -0.04; O -0.95 3.09 0.52; Si -2.02 -2.24 -1.41; Si 3.12 0.83 1.17"}, "cell 3": {"from_its_crystal_eV": 4.92, "charge_correction_in_that_eV": 2.38, "film's_bonds_changed": {"broken": {"Si–C": 1}, "made": {"Si–O": 1, "C–O": 1}}, "neighbours_Å": "O 2.46", "guest's_Bader_charge_e": 0.92, "cell's_moment_μB": 0, "atoms_within_3.6_Å_of_the_guest_xyz": "O 1.17 1.29 -1.73; O -2.08 -0.92 -2.11; O -0.87 2.60 -1.75; O 0.30 -1.26 -3.28; Si 0.75 2.91 -1.91"}}}}, "charges_with_no_value": {"+2": "In r²SCAN a hole lies in the film, or in a new bond between its anions, in most or all of the cells."}, "notes_on_the_results": {"doubts": ["At charge 0 in cell 3, in r²SCAN, r²SCAN+rVV10, PBEsol, HSE06 and DD-PBE0, much of the spin lies in the film, away from the guest."]}, "run_times": ["the guest's starting places, by geometry alone, 3 runs: 12 to 14 s each on 4 vCPUs (Intel Xeon).", "relaxations with a learned potential, and not DFT, 24 runs (117 atoms): 4 to 30 s each on one shared H100.", "relaxations at each charge, in r²SCAN at the searches' cutoff, in our DFT code, 3 runs (117 atoms): 1,198 to 1,828 s each on 8 vCPUs (AMD EPYC 9755).", "single points in r²SCAN, then r²SCAN+rVV10, then PBEsol, with the search for lower states, in our DFT code, 12 runs (116 to 117 atoms): 46 to 236 s each on 8 vCPUs (AMD EPYC, Intel Xeon).", "single points in HSE06, then DD-PBE0, with the search for lower states, in our DFT code, 3 runs (116 atoms): 15 to 24 s each on one H200.", "single points in HSE06, then DD-PBE0, with the search for lower states, in our DFT code, 9 runs (117 atoms): 15 to 30 s each on one H100.", "relaxations of the film with the guest taken out, in r²SCAN at the searches' cutoff, in our DFT code, 3 runs (116 atoms): 172 to 978 s each on 4 vCPUs (AMD EPYC, Intel Xeon).", "the free atom in r²SCAN, in our DFT code (1 atoms): 252 s on 8 vCPUs (AMD EPYC).", "the free atom in r²SCAN+rVV10, in our DFT code (1 atoms): 210 s on 8 vCPUs (AMD EPYC).", "the free atom in PBEsol, in our DFT code (1 atoms): 164 s on 8 vCPUs (AMD EPYC).", "the free atom in HSE06, in our DFT code (1 atoms): 143 s on 8 vCPUs (AMD EPYC).", "the free atom in DD-PBE0, in our DFT code (1 atoms): 332 s on 8 vCPUs (Intel Xeon).", "the guest's own crystal, relaxed in r²SCAN, in our DFT code (1 atoms): 46 s on 8 vCPUs (AMD EPYC).", "the guest's own crystal, relaxed in r²SCAN+rVV10, in our DFT code (1 atoms): 32 s on 8 vCPUs (AMD EPYC).", "the guest's own crystal, relaxed in PBEsol, in our DFT code (1 atoms): 26 s on 8 vCPUs (AMD EPYC)."]}